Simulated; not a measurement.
{"formula": "MgNH", "space_group": "P6/m", "property": "point defect", "of": {"defect": "Nd on Mg's site", "site": ["Mg", "6j", 0.0709, 0.4269, 0]}, "method": {"name": "r²SCAN supercell at one k-point, searched from several starting structures in PBEsol, corrected for its size, and set against HSE06's band edges, with the 4f electrons of Nd held in the core, as many as Nd³⁺ has", "program": "VASP 6.6.1, with our DFT code for the band edges and the permittivity, and pydefect 0.10.1 for the correction", "known_error": "This sort of defect wasn't checked systematically, but donors' levels deeper than 0.1 eV were 0.4 eV from measured ones on average, and anion vacancies' 0.6 eV; any level at which the 4f shell of Nd gains or loses an electron is missing, and so is any charge that needs one; formation energies were 0.5 eV off for Schottky and Frenkel pairs, nearly all in halides, and a like calculation of neutral oxygen vacancies was 0.8 eV off."}, "notes": ["Charges from +1 to −1 were calculated, in a supercell of 108 atoms whose images lie 11.0 Å apart. There, at one mean-value k-point, away from Γ, VASP relaxed eleven defect structures with PBEsol, and then, with r²SCAN, the best at each charge that the defect held. A relaxation stops, often at its first step in the second functional, once it is predicted to gain under 4 meV more in the first or 8 meV in the second, and that gain is counted. One that runs out of steps may have up to 50 meV left. The size correction (after Kumagai and Oba) uses a static permittivity of 5.3 to 7.4 by axis. Of two sites it is on the one that is lowest at a charge of +1, by 0.45 eV in PBEsol. Its other charges were started only there, and on another site its levels may differ.", "The remaining notes are on the crystal's structure and ground state.", "A real form can lie above another if it is made at high pressure or temperature. DFT can also misrank two forms, as r²SCAN puts rutile above anatase, and hcp Co above bcc.", "The gap in r²SCAN is typically 20 to 30% too narrow, by our tests."], "caution": "Some of these results are doubtful; see the notes after them.", "structure": {"cell": {"a": 11.551, "c": 3.683}, "sites": [["Mg", "6j", 0.0709, 0.4269, 0], ["Mg", "6k", 0.1342, 0.7181, 0.5], ["N", "6j", 0.1376, 0.632, 0], ["N", "6k", 0.0756, 0.3459, 0.5], ["H", "6j", 0.2377, 0.6649, 0], ["H", "6k", 0.0571, 0.2493, 0.5]], "relaxed_in": "r²SCAN", "starting_structure": "a measured one from the Crystallography Open Database"}, "values": {"host_band_gap_eV": 3.51, "stable_charges": [1, 0], "transition_levels": [{"charges": "+1/0", "above_valence_band_eV": 3.39, "below_conduction_band_eV": 0.12, "kind": "shallow donor"}], "formation_energy_with_fermi_level_at_valence_band_top_eV": {"+1": -1.48, "0": 1.91}, "formation_energy_with_fermi_level_in_mid_gap_eV": 0.28, "growth_for_these_energies": {"chemical_potentials_from_elements_at_0_K_eV": {"Nd": -2.15, "Mg": -0.85}, "in_equilibrium_with": ["N₂ gas at 1000 K and 1 bar", "solid Mg₃N₂ from the Materials Project", "solid NdN from the Materials Project"]}}, "ground_state": {"method": "r²SCAN", "program": "our DFT code", "energy_above_hull_meV_per_atom": 6, "magnetic_order": "none"}, "notes_on_the_results": {"notes": ["Aligned by the mean electrostatic potential, HSE06's valence-band top lies 0.62 eV below r²SCAN's, and its conduction-band bottom 0.13 eV above r²SCAN's, whose gap is 2.76 eV with the supercell's settings. Unless it is said below, a deep level stays put while those edges move, so its depth changes by that edge's shift.", "The level (+1/0) is shallow: no deeper state of its electron was found by a search that began in PBEsol, and a hydrogen-like model with a calculated band mass of 0.39 free-electron masses binds it by roughly 0.12 eV.", "At a charge of +1, it has 5 N at 2.33 to 2.60 Å and 2 H at 2.56 Å, where Mg had 4 N at 2.08 to 2.15 Å and 2 H at 2.44 to 2.65 Å, and lies 0.3 Å off the site.", "By these energies the crystal can't form from H₂ and N₂ at 1000 K and 1 bar (−0.71 eV for H and −1.03 eV for N), so the growth that needs the least of those gases is taken, whether or not it is the best.", "The 4f electrons of Nd are held in the core, so any band edge, level or trapping that they would bring is left out. At a charge of −1 the extra electrons spread widely from each of the search's usual starting structures that settled in PBEsol, whose conduction band lies too low. So four distorted starting structures were relaxed again at a k-point where that band lies 0.67 eV higher. None gave a settled structure with those electrons localised in the gap. A DX centre isn't ruled out.", "With the Fermi level less than 1.48 eV above the valence-band top its energy is below zero, so it would form until it had pushed the Fermi level back. The supercell's shape and volume were held, and the strain around this Nd reaches its images, so the formation energies may be too high or too low.", "Only the nearest neighbours are listed, so longer bonds may be left out. HSE06 often makes so wide a gap too narrow, by a few tenths of an eV or, in the widest, by over 2 eV, so levels may lie further from one edge or both than is given, and one just inside the true gap may be missed. The edges' error also passes into the formation energies of charged states, and of those with a shallow or localised carrier.", "The remaining notes are on the crystal's structure and ground state.", "The crystal lies 6 meV per atom above another structure of this formula, one from our own calculations in space group Pnma."]}, "run_times": {"this_property": ["Our DFT code, r²SCAN single point (36 atoms, 24 k-points): 11 s on 4 vCPUs (Intel Xeon).", "Our DFT code, HSE06 single point with band energies (36 atoms, 24 k-points, bands at 4 k-points): 2.4 min on 16 vCPUs (Intel Xeon).", "Our DFT code, r²SCAN single point with band energies (36 atoms, 72 k-points, bands at 4 k-points): 7 s on 16 vCPUs (AMD EPYC).", "Our DFT code, r²SCAN DFPT Γ-point phonons, permittivity and Born charges with their ground state (36 atoms, 72 k-points, further k-points of its own for the field's response): 1.7 min on 16 vCPUs (AMD EPYC).", "pydefect, finite-size charge corrections, 10 runs: 2 to 3 s each on 4 vCPUs (AMD EPYC), summing to 28 s.", "Its runs, timed or not, include those on the perfect crystal, and any on an element, but not those behind its hull of competing phases."]}}